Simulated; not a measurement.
{"formula": "HgGeI4", "space_group": "C2/m", "property": "spin–orbit splittings at the band edges", "method": {"name": "r²SCAN with spin–orbit coupling", "program": "dft", "known_error": "In our tests on 11 semiconductors with no atom heavier than tellurium, r²SCAN's split-off energies were typically 5% under the measured ones (in Carrier and Wei, arXiv:cond-mat/0403409), while its gaps are usually too narrow, and its spin splittings have had only one test against measurement (Sakano et al., arXiv:1205.3005)."}, "notes": ["The bands, and so the gap, were made self-consistent with spin–orbit coupling, with no atom moved.", "The crystal has an inversion, which with time reversal keeps every level twofold, so no band's spins are split.", "Coordinates of k are in the reciprocal axes of the conventional cell."], "caution": "The crystal's structure or ground state is in some doubt; see the notes after the results.", "values": {"r²SCAN_gap_without_the_coupling_eV": 1.1, "r²SCAN_gap_with_the_coupling_eV": 1.05, "valence_top_at": "near k = (0.04, 0.25, −0.28)", "conduction_bottom_at": "near k = (0.99, 0.46, −0.49)", "valence_spin_splitting_meV": 0, "valence_spin_splitting_coefficient_α_eV_Å": 0, "conduction_spin_splitting_meV": 0, "conduction_spin_splitting_coefficient_α_eV_Å": 0}, "structure": {"cell": {"a": 15.554, "b": 4.254, "c": 7.304, "beta": 117.28}, "sites": [["Hg", "2a", 0, 0, 0], ["Ge", "2d", 0, 0.5, 0.5], ["I", "4i", 0.1279, 0, 0.465], ["I", "4i", 0.3727, 0, 0.0424]], "relaxed_in": "r²SCAN+rVV10", "starting_structure": "a calculated one from the Alexandria database"}, "ground_state": {"method": "r²SCAN+rVV10", "program": "dft", "energy_above_hull_meV_per_atom": 26, "magnetic_order": "none"}, "notes_on_the_results": {"notes": ["Without the coupling, neither edge is a threefold level that lies clear of the other bands, so no split-off energy is given.", "The remaining notes are on the crystal's structure and ground state.", "At its size, the gap in r²SCAN+rVV10 is typically 20 to 40% too narrow, by our tests, and can be under half the real one."]}, "run_times": {"this_property": ["r²SCAN single point, 2 runs (6 atoms): 10 s (48 k-points) and 22 s (200 k-points) on 4 vCPUs (Intel Xeon).", "r²SCAN single point with band energies, 3 runs (6 atoms, 48 k-points): from 18 s (bands at 45 k-points) to 23 s (bands at 93 k-points) on 4 vCPUs (Intel Xeon), summing to 60 s.", "r²SCAN+SOC single point with band energies (6 atoms, 48 k-points, with a search for the band edges over many further k-points): 16 s on 16 vCPUs (Intel Xeon).", "Together these used 10 vCPU-minutes."]}}